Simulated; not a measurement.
{"formula": "Ta2O5", "space_group": "C2/c", "property": "point defect", "of": {"defect": "In on Ta's site"}, "method": {"name": "HSE06 supercell at one k-point, with the atoms relaxed from where r²SCAN left them after a search in PBEsol, and corrected for its size, with r²SCAN's changes of energy in a larger supercell of 168 atoms", "program": "VASP 6.6.1, with our DFT code for the band gap and the permittivities, and pydefect 0.10.1 for the correction", "known_error": "This sort of defect wasn't checked systematically, but donors' levels deeper than 0.1 eV were 0.3 eV from measured ones on average, and anion vacancies' 0.5 eV; it binds localised holes less deeply than our study in r²SCAN, by up to 2 eV in the widest gaps; those tests had no larger supercell and no relaxation in the hybrid. This method failed a later check on impurities of many sorts, though it would have passed without the cases in Ge. It missed 11 of 52 measured levels, and we allowed at most a fifth. With each missed one put at a band edge, it was off by 17% of the gap on average, and a guess of mid-gap by 24%. That leaves out 54 more, which it hadn't settled or hadn't been run for. Of the 33 in hosts other than Ge it missed 2, and was off by 9%, against that guess's 24%."}, "notes": ["Charges from 0 to −2 were calculated, in a supercell of 70 atoms whose images lie 9.7 Å apart. There, at one mean-value k-point, away from Γ, VASP relaxed 28 defect structures with PBEsol, and then, with r²SCAN, the best at each charge that the defect held. A relaxation stops, often at its first step in the second functional, once it is predicted to gain under 4 meV more in the first or 8 meV in the second, and that gain is counted. One that runs out of steps may have up to 50 meV left. The size correction (after Kumagai and Oba) uses a static permittivity of 20 to 47 by axis.", "This In has no valence electron left to give once the defect's charge is −2, so at 0 the further holes are on the host's atoms. Only the nearest neighbours are listed, so longer bonds may be left out.", "In such a compound of Ta, HSE06's gap may be too wide as well as too narrow, and the levels' depths err with it.", "The remaining notes are on the crystal's structure and ground state.", "In a wide-gap oxide of Ti, V, Nb, Ta, Mo or W, the gap in r²SCAN is typically 0 to 15% below the measured edge of absorption, by our tests."], "caution": "Some of these results are doubtful; see the notes after them.", "structure": {"cell": {"a": 12.82, "b": 4.867, "c": 5.534, "beta": 103.83}, "sites": [["Ta", "8f", 0.1403, 0.2463, 0.2653], ["O", "4e", 0, 0.1032, 0.25], ["O", "8f", 0.1103, 0.4452, 0.975], ["O", "8f", 0.2049, 0.0707, 0.6276]], "relaxed_in": "r²SCAN", "starting_structure": "a calculated one from the Open Quantum Materials Database"}, "values": {"host_band_gap_eV": 4.7, "stable_charges": [0, -1, -2], "further_charges_may_be_stable": true, "transition_levels": [{"charges": "0/-1", "above_valence_band_eV": 0.87, "below_conduction_band_eV": 3.83}, {"charges": "-1/-2", "above_valence_band_eV": 1.27, "below_conduction_band_eV": 3.43}], "capture_of_a_carrier": {"charge_before": -1, "captures": "electron", "zero_phonon_line_eV": 3.43, "relaxation_energy_eV": 1.65, "mean_phonon_energy_meV": 51, "huang_rhys_factor": 32.6, "classical_barrier_to_nonradiative_capture_eV": 0.48, "emission_peak_if_radiative_eV": 1.78, "emission_width_at_300_K_eV": 0.78}}, "ground_state": {"method": "r²SCAN", "program": "our DFT code", "energy_above_hull_meV_per_atom": 0, "magnetic_order": "none"}, "notes_on_the_results": {"notes": ["VASP then relaxed the perfect cell and three of the defect's structures in HSE06, on the same lattice. The perfect cell's atoms moved by up to 0.04 Å, which gained 0.08 eV, and the defect's structures were given the same moves beforehand. The valence-band top is the perfect cell's highest level, moved by r²SCAN's step from its k-point to the true top. The gap of 4.70 eV is HSE06's by our DFT code on r²SCAN's structure, plus the 0.01 eV by which relaxing widened it at the cell's k-point. These values leave out spin–orbit coupling, which narrows the ground state's gap by 0.04 eV.", "With r²SCAN, VASP also relaxed the states that are stable or nearly so in a larger supercell, of 168 atoms whose images lie 12.8 Å apart, and corrected them likewise. That changed their energies by +0.03 eV at 0, +0.02 eV at −1 and +0.09 eV at −2. HSE06 wasn't run in that cell, and its energies at those charges are given the same changes.", "As the Fermi level rises through the gap, the defect's charge goes from 0 to −1, then −2. (0/−1) lies 0.87 eV above the valence-band top and 3.83 eV below the conduction-band bottom. (−1/−2) lies 1.27 eV above the valence-band top and 3.43 eV below the conduction-band bottom. No positive state was found to be stable in the gap.", "Counting from the valence-band top, the study from r²SCAN's energies, in HSE06's gap of 4.69 eV on r²SCAN's structure, has (0/−1) unsettled at 0.59 eV; (−1/−2) at 1.27 eV. That study's energy at a charge of −1 isn't plain r²SCAN's, whose self-interaction tends to spread a carrier. The trapped hole's energy is taken from its orbital, as calculated in the same structure without that carrier.", "At a charge of −2, it has 6 O at 2.04 to 2.24 Å, where Ta had 6 O at 1.83 to 2.15 Å. At a charge of −1, with one unpaired electron and 80% of the atoms' spin on one O, it has 6 O at 2.06 to 2.22 Å, where Ta had 6 O at 1.83 to 2.15 Å. At a charge of 0, it has 6 O at 2.00 to 2.33 Å, where Ta had 6 O at 1.83 to 2.15 Å, and lies 0.3 Å off the site, and one O atom has moved 0.7 Å off its site, and two O have formed a bond of 1.49 Å.", "The defect's own relaxation in HSE06 gained 0.02 eV at 0, 0.02 eV at −1 and 0.01 eV at −2. With self-interaction taken out, the study in r²SCAN traps a hole 1.27 eV from the valence-band top, at a charge of −1. Methods can differ by half an eV or more on such a carrier, even on one structure.", "At a charge of −1 the defect can capture an electron from the conduction-band bottom, which frees 3.43 eV. The atoms then move, by 3.6 amu^½ Å in mass-weighted distance, and give 1.65 eV to phonons, so the emission peaks at 1.78 eV. Of that relaxation, 0.34 eV is the correction for the cell's size, mostly for the ions' polarisation beyond it. The motion and its forces are only those within the cell. By the forces that set off that motion, the phonons' mean energy is 51 meV, and so the Huang–Rhys factor is 33. That makes the band 0.68 eV wide at half its height in the cold, and 0.78 eV at 300 K. The two states' parabolas cross 0.48 eV up, which is the classical barrier to capture without light. Any error in HSE06's gap passes into these energies. Stiff modes rule the phonons' mean energy, so the Huang–Rhys factor is a lower bound. In our one test, HSE06 put the emission of C in GaN 0.6 eV too low.", "No run was made at a positive charge, since the search stops where PBEsol shows no level of the defect's own for more holes, so such a state isn't ruled out.", "The functionals r²SCAN, HSE06 and DD-RSH-CAM agree that this defect can turn negative (an acceptor level), and that it is stable at a charge of 0, −1 and −2. A level counts here however deep it is, and needn't dope the crystal. Further charges may be stable in each. Of the levels that can be compared, (−1/−2) differs most: r²SCAN, HSE06 and DD-RSH-CAM put it 27%, 27% and 39% of the way up their gaps, and differ by 12% of the gap. Levels that aren't settled in r²SCAN are left out of this comparison, and the functionals may differ more on those. These results aren't independent: each hybrid starts from r²SCAN's structures and spins and tries no other charge, and r²SCAN takes HSE06's band edges.", "Across a series of dopants on Ta's site in this crystal, r²SCAN, HSE06 and DD-RSH-CAM mostly agree on the trend of the levels that all three give as values. Among 12 dopants, 37 pairs of those levels have the same charges and lie at least 5% of the gap apart in some functional, and all three put 31 of these pairs in the same order. That leaves out any level that one of them doesn't settle, on which they may agree less. On whether a dopant can turn positive, negative, both or neither anywhere in the gap, they agree for 11 of the 12 whose stable charges all three give."]}, "run_times": {"this_property": ["Our DFT code, r²SCAN single point (14 atoms, 60 k-points): 4 s on 4 vCPUs (AMD EPYC).", "Our DFT code, HSE06 single point with band energies (14 atoms, 36 k-points, bands at 7 k-points): 61 s on 16 vCPUs (AMD EPYC).", "Our DFT code, r²SCAN single point with band energies (14 atoms, 120 k-points, bands at 4 k-points): 8 s on 4 vCPUs (AMD EPYC).", "Our DFT code, r²SCAN DFPT Γ-point phonons, permittivity and Born charges with their ground state (14 atoms, 60 k-points, further k-points of its own for the field's response): 23 s on 16 vCPUs (AMD EPYC).", "pydefect, finite-size charge corrections, 21 runs: 2 to 3 s each on 4 vCPUs (Intel Xeon), summing to 51 s.", "Its runs, timed or not, include those on the perfect crystal, and the semilocal search for the defect's structures."]}}